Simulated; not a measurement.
{"formula": "Mg2Tl", "space_group": "P-62m", "property": "electron–phonon coupling and superconductivity", "method": {"name": "Harmonic phonons and their coupling to the electrons by linear response in PBEsol, with spin–orbit coupling, and then the isotropic Eliashberg equations, with an assumed μ* of 0.13, the conventional value (arXiv:cond-mat/9604124), which we take at the phonons' root mean square energy", "program": "dft", "known_error": "In our tests on 11 heavy superconductors it gave 0.4 to 3.4 times the measured transition temperatures, and typically 0.8 times."}, "notes": ["The mesh of phonons stands for a supercell 14 Å wide. The electrons' smearing of 0.4 eV, with which the phonons were calculated, can hide a weak charge-density wave. For the sums over the Fermi surface, the phonons and their coupling were interpolated onto a much denser mesh.", "Our own script gets the gap at 0 K, which is Δ and not 2Δ, from the isotropic transition by Mitrović's fit, the coherence length from that gap, and the penetration depth from λ and the plasma energy, as means over directions for a crystal without defects.", "It's in PBEsol since we don't run r²SCAN's linear response with spin–orbit coupling."], "caution": "Some of these results are doubtful; see the notes after them.", "structure": {"cell": {"a": 8.116, "c": 3.633}, "sites": [["Mg", "3f", 0.3762, 0, 0], ["Mg", "3g", 0.7171, 0, 0.5], ["Tl", "1a", 0, 0, 0], ["Tl", "2d", "1/3", "2/3", 0.5]], "relaxed_in": "r²SCAN", "starting_structure": "a calculated one from the Materials Project"}, "values": {"electron_phonon_coupling_lambda": 0.53, "lambda_by_the_element_that_moves": {"Mg": 0.2, "Tl": 0.33}, "three_lowest_branches_share_of_lambda_percent": 35, "most_strongly_coupled_share_of_the_zone_that_gives_half_of_lambda_percent": 45, "superconducting_temperature_K": 0.7, "superconducting_temperature_at_other_mu_star_K": {"0.10": 1.1, "0.16": 0.38}, "superconducting_temperature_anisotropic_K": 0.73, "superconducting_temperature_by_mcmillans_formula_K": 0.88, "superconducting_temperature_by_allen_and_dynes_formula_K": 0.91, "superconducting_gap_meV": 0.11, "london_penetration_depth_nm": 46, "coherence_length_nm": 1000, "sommerfeld_coefficient_with_phonon_enhancement_mJ_per_K2_per_mol_of_formula_units": 4.0, "states_of_both_spins_at_fermi_level_per_eV_per_atom": 0.37, "plasma_energy_eV": 5.3, "root_mean_square_fermi_speed_1e6_m_per_s": 0.81, "coupling_weighted_logarithmic_mean_phonon_energy_meV": 8.1, "coupling_weighted_root_mean_square_phonon_energy_meV": 14, "lambda_times_mean_square_phonon_energy_meV2": 97, "phonon_energy_below_which_half_of_lambda_lies_meV": 6.6, "highest_phonon_energy_meV": 29}, "ground_state": {"method": "r²SCAN", "program": "dft", "energy_above_hull_meV_per_atom": 0, "magnetic_order": "none"}, "notes_on_the_results": {"notes": ["The anisotropic transition temperature is from equations that let the gap vary over the Fermi surface, and follow the density of states away from the Fermi level. At a quarter of that temperature, the middle 90% of the states at the Fermi level have gaps of 0.094 to 0.134 meV, a spread of 37% of their mean. With a transition under 1 K, that spread is unsure, and isn't among the values.", "With an eighth of the points on the mesh for the Fermi surface, λ comes out within 1%, and the transition within 0.1 K. The full mesh's density of states is within 3% of the converged one. The phonons' own mesh wasn't refined."]}, "run_times": {"this_property": ["PBEsol single point, 2 runs (9 atoms): 7 s (63 k-points) and 20 s (504 k-points) on 4 vCPUs (AMD EPYC).", "PBEsol relaxation, 2 runs (9 atoms): 16 s (250 k-points, 3 steps) and 32 s (504 k-points, 4 steps) on 4 vCPUs (AMD EPYC).", "PBEsol+SOC DFPT electron–phonon coupling with its ground state, Boltzmann resistivity and Eliashberg equations (9 atoms, 128 k-points, 16-point q-mesh, 3,456-point fine k- and q-mesh): 13 min on 60 vCPUs (AMD EPYC).", "Together these used 13 vCPU-hours."]}}